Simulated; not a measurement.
{"formula": "Cs3NbOS3", "space_group": "R3m", "property": "spin–orbit splittings at the band edges", "method": {"name": "r²SCAN with spin–orbit coupling", "program": "dft", "known_error": "In our tests on 11 semiconductors with no atom heavier than tellurium, r²SCAN's split-off energies were typically 5% under the measured ones (in Carrier and Wei, arXiv:cond-mat/0403409), while its gaps are usually too narrow, and its spin splittings have had only one test against measurement (Sakano et al., arXiv:1205.3005)."}, "notes": ["The bands, and so the gap, were made self-consistent with spin–orbit coupling, with no atom moved.", "Coordinates of k are in the reciprocal axes of the conventional cell.", "The remaining notes are on the crystal's structure and ground state.", "The gap in r²SCAN+rVV10 is typically 20 to 30% too narrow, by our tests."], "structure": {"cell": {"a": 11.273, "c": 7.121}, "sites": [["Cs", "9b", 0.1381, 0.8619, 0], ["Nb", "3a", 0, 0, 0.5943], ["O", "3a", 0, 0, 0.8443], ["S", "9b", 0.1134, 0.8866, 0.4992]], "relaxed_in": "r²SCAN+rVV10", "starting_structure": "a guess, made by putting other elements into another crystal's structure, and relaxing or resizing it with learned potentials"}, "values": {"r²SCAN_gap_without_the_coupling_eV": 3.14, "r²SCAN_gap_with_the_coupling_eV": 3.13, "valence_top_at": "zone-boundary point k = (0, 1, 0.5)", "conduction_bottom_at": "zone-boundary point k = (0, 1, 0.5)", "valence_spin_splitting_meV": 0, "valence_spin_splitting_coefficient_α_eV_Å": "under 0.05", "conduction_spin_splitting_meV": 0, "conduction_spin_splitting_coefficient_α_eV_Å": "under 0.05"}, "ground_state": {"method": "r²SCAN+rVV10", "program": "dft", "energy_above_hull_meV_per_atom": 0, "magnetic_order": "none"}, "notes_on_the_results": {"notes": ["Without the coupling, neither edge is a threefold level that lies clear of the other bands, so no split-off energy is given.", "Spins at the valence edge: the band's two branches lie within 1 meV of each other. Near the zone-boundary point k = (0, 1, 0.5) they have no splitting that is linear in k, or one with a coefficient under 0.05 eV Å.", "Spins at the conduction edge: the band's two branches lie within 1 meV of each other. Near the zone-boundary point k = (0, 1, 0.5) they have no splitting that is linear in k, or one with a coefficient under 0.05 eV Å. The fit gives about 0.024, which is too small to be resolved here."]}, "run_times": {"this_property": ["r²SCAN single point, 2 runs (8 atoms): 8 s (32 k-points) and 14 s (175 k-points) on 4 vCPUs (AMD EPYC).", "r²SCAN single point with band energies, 2 runs (8 atoms, 32 k-points): 9 s (bands at 3 k-points) and 14 s (bands at 33 k-points) on 4 vCPUs (AMD EPYC).", "r²SCAN+SOC single point with band energies (8 atoms, 32 k-points, with a search for the band edges over many further k-points): 18 s on 16 vCPUs (AMD EPYC).", "Together these used 7.8 vCPU-minutes."]}}